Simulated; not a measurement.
{"formula": "LaMg2", "space_group": "P6_3/mmc", "property": "surface energy and work function", "of": {"face": "(1 0 -1 0)", "termination": "La2Mg, with 2 Mg at 0.90 Å beneath it as cut"}, "method": {"name": "r²SCAN on a slab", "program": "dft", "known_error": "In our r²SCAN tests, work functions were 0.2 eV too low on average and up to 0.7 (37 faces of 16 crystals), and five elements' mean surface energies within 21% of measurement; compounds' are untested."}, "notes": ["The surface stress is rough: in our test on one face of a metal, it went from 0.8 to 1.9 N/m with the mesh and the thickness.", "The cut breaks 25.4 La–Mg (3.61 to 3.69 Å), 6.3 La–La (3.88 Å) and 6.3 Mg–Mg (3.07 Å) bonds per nm², for the two new faces together.", "The slab is bare and stoichiometric. A learned potential (PET-OMat) chose its cut and starting positions, from which r²SCAN relaxed it. A reconstruction may have been missed, and no other thickness was tried.", "The remaining notes are on the crystal's structure and ground state.", "A real form can lie above another if it is made at high pressure or temperature. DFT can also misrank two forms, as r²SCAN puts rutile above anatase, and hcp Co above bcc."], "structure": {"cell": {"a": 6.239, "c": 10.103}, "sites": [["La", "4f", "1/3", "2/3", 0.0708], ["Mg", "2a", 0, 0, 0], ["Mg", "6h", 0.8306, 0.6612, 0.25]], "relaxed_in": "r²SCAN", "starting_structure": "a calculated one from the Materials Project", "slab": {"atoms": 24, "thickness_A": 10.8, "surface_cell": {"a": 6.24, "b": 10.1, "gamma": 90.0}}}, "values": {"surface_energy_J_per_m2": 0.82, "work_function_eV": 3.09, "tensile_surface_stress_averaged_over_directions_N_per_m": 0.4, "outer_atoms_move_out_from_slab_middle_A": {"La": -0.24, "Mg": -0.08}}, "ground_state": {"method": "r²SCAN", "program": "dft", "energy_above_hull_meV_per_atom": 13, "magnetic_order": "none"}, "notes_on_the_results": {"notes": ["The remaining notes are on the crystal's structure and ground state.", "The crystal lies 13 meV per atom above another structure of this formula, a measured one (COD 2206344) in space group Fd-3m."]}, "run_times": {"this_property": ["The learned potential PET-OMat, first guess at the structure, which DFT may not use (12 atoms): 10 s on 4 vCPUs (AMD EPYC).", "The learned potential PET-OMat, screening and relaxations of candidate slabs, 3 runs (at most 112 atoms): from 33 s (1 face) to 2.6 min (12 faces) on 16 vCPUs, summing to 4.6 min.", "r²SCAN relaxation in a fixed cell, 7 runs (cell with vacuum): from 25 s (24 atoms, 36 k-points, 4 steps) to 7.0 min (72 atoms, 12 k-points, 7 steps) on 16 vCPUs (AMD EPYC), summing to 20 min.", "r²SCAN single point, 13 runs: from 9 s (12 atoms, 567 k-points) to 3.1 min (72 atoms, 27 k-points, cell with vacuum) on 16 vCPUs (AMD EPYC), summing to 17 min.", "Together these used 11 vCPU-hours.", "These runs were for 7 cuts of its faces together."]}}